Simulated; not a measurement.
{"formula": "ZnS", "space_group": "P6_3mc", "property": "point defect", "of": {"defect": "P on S's site", "site": ["S", "2b", "1/3", "2/3", 0.2186]}, "method": {"name": "HSE06 supercell at one k-point, with the atoms held where r²SCAN left them after a search in PBEsol, and corrected for its size", "program": "VASP 6.6.1, with our DFT code for the band gap and the permittivities, and pydefect 0.10.1 for the correction", "known_error": "Only two deep acceptors' levels were checked, which were 0.06 and 0.13 eV deeper than measured; it binds localised holes less deeply than our study in r²SCAN, by up to 2 eV in the widest gaps."}, "notes": ["Only the nearest neighbours are listed, so longer bonds may be left out.", "The remaining notes are on the crystal's structure and ground state.", "The gap in r²SCAN is typically 20 to 30% too narrow, by our tests."], "caution": "Some of these results are doubtful; see the notes after them.", "values": {"host_band_gap_eV": 3.39, "stable_charges": [0, -1], "transition_levels": [{"charges": "0/-1", "above_valence_band_eV": 0.94, "below_conduction_band_eV": 2.45}]}, "measured": ["Measured on ZnS (phase not stated): defect level above the valence band 550 meV (for P, acceptor).", "Measured on ZnS (phase not stated): defect level above the valence band 550 meV, or 0.55 eV (for P, acceptor)."], "structure": {"cell": {"a": 3.81, "c": 24.913}, "sites": [["Zn", "2a", 0, 0, 0], ["Zn", "2b", "1/3", "2/3", 0.1249], ["Zn", "2b", "1/3", "2/3", 0.3751], ["Zn", "2b", "1/3", "2/3", 0.75], ["S", "2a", 0, 0, 0.0937], ["S", "2b", "1/3", "2/3", 0.2186], ["S", "2b", "1/3", "2/3", 0.4688], ["S", "2b", "1/3", "2/3", 0.8438]], "relaxed_in": "r²SCAN", "starting_structure": "a measured one from the Crystallography Open Database"}, "ground_state": {"method": "r²SCAN", "program": "our DFT code", "energy_above_hull_meV_per_atom": 0, "magnetic_order": "none"}, "notes_on_the_results": {"notes": ["Charges from +3 to −1 were calculated, in a supercell of 112 atoms whose images lie 10.1 Å apart. There, at one mean-value k-point, away from Γ, VASP relaxed 14 defect structures with PBEsol, and then, with r²SCAN, the best at each charge that the defect held. A relaxation stops, often at its first step in the second functional, once it is predicted to gain under 4 meV more in the first or 8 meV in the second, and that gain is counted. One that runs out of steps may have up to 50 meV left. The size correction (after Kumagai and Oba) uses a static permittivity of 8.5 to 8.6 by axis. Of three sites it is on the one that is lowest at a charge of −1, by 0.01 and 0.03 eV in PBEsol. Its other charges were started only there, and on another site its levels may differ. Of the four sites that S has, only three were calculated.", "VASP then ran HSE06 on four of the defect's structures and on the perfect cell, with the atoms held. Those are the states that were stable in r²SCAN or might become so, and the hybrid hasn't tested any other charge. The valence-band top is the perfect cell's highest level, moved by r²SCAN's step from its k-point to the true top, and the gap of 3.4 eV is HSE06's by our DFT code.", "As the Fermi level rises through the gap, the defect's charge goes from 0 to −1. (0/−1) lies 0.94 eV above the valence-band top and 2.45 eV below the conduction-band bottom. No positive state was found to be stable in the gap (though the crossing (+1/0) lies only 0.15 eV inside the valence band).", "Counting from the valence-band top, the study from r²SCAN's energies, in the same gap, has (+1/0) unsettled at 0.27 eV; (0/−1) at 1.09 eV. That study's energy at a charge of 0 isn't plain r²SCAN's, whose self-interaction tends to spread a carrier. The trapped hole's energy is taken from its orbital, as calculated in the same structure without that carrier.", "At a charge of −1, it has 4 Zn at 2.26 Å, where S had 4 Zn at 2.33 Å. At a charge of 0, with one unpaired electron and 40% of the atoms' spin on one P, it has 4 Zn at 2.29 to 2.40 Å, where S had 4 Zn at 2.33 Å.", "With self-interaction taken out, the study in r²SCAN traps a hole 1.09 eV from the valence-band top, at a charge of 0. Methods can differ by half an eV or more on such a carrier, even on one structure.", "HSE06 often makes so wide a gap too narrow, by a few tenths of an eV or, in the widest, by over 2 eV, so levels may lie further from one edge or both than is given, and one just inside the true gap may be missed.", "Another form of this crystal is 1 meV per atom lower, so this one may be unstable to a distortion that this supercell can't hold."]}, "run_times": {"this_property": ["Our DFT code, r²SCAN single point (16 atoms, 36 k-points): 8 s on 4 vCPUs (Intel Xeon 6975P-C).", "Our DFT code, HSE06 single point (16 atoms, 36 k-points): 28 s on 16 vCPUs (AMD EPYC).", "Our DFT code, r²SCAN single point with band energies (16 atoms, 128 k-points, bands at 4 k-points): 19 s on 4 vCPUs (Intel Xeon 6975P-C).", "Our DFT code, r²SCAN DFPT Γ-point phonons, permittivity and Born charges with their ground state (16 atoms, 98 k-points, further k-points of its own for the field's response): 97 s on 16 vCPUs (AMD EPYC).", "pydefect, finite-size charge corrections, 21 runs: 2 to 4 s each on 4 vCPUs, summing to 61 s.", "Its runs, timed or not, include those on the perfect crystal, and the semilocal search for the defect's structures."]}}